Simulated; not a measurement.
{"material": "amorphous Ge₄₁Te₃₃S₂₆", "family": "selector and phase-change alloys", "design": {"base": "Ge", "second": "Te", "second_percent": 33, "third": "S", "third_percent": 26, "fourth": null, "fourth_percent": 0}, "nominal_atomic_percent": {"Ge": 41.0, "S": 26.0, "Te": 33.0}, "method": "One cell of this glass, which learned potentials quenched from the melt and DFT then relaxed. One cell's values scatter about the glass's. The melts were cooled under a load, which was chosen to bring six trial glasses near their measured densities. So fast a quench leaves more disorder than a real glass has, and the composition may really crystallise or unmix. VASP then calculated the cells in r²SCAN+rVV10 at one k-point, without spin. A cell counts as relaxed if no force is over 0.15 eV/Å. A learned potential proposes how the ions follow a strain or a field, and directions in which it slides are pinned. That can leave one cell's modulus a fifth too high. The moduli are Voigt's averages, an upper bound. Neighbours are counted within 0.4 Å of the sum of their covalent radii but not across four-membered rings, and their means are over the atoms. The mean bond length averages each kind of bond's median. The formation energy is from the elements' crystals and molecules, whose runs had their own cutoff and k-meshes, with no correction. The electrons' responses are plain r²SCAN's. The spectrum is of independent electrons on a finer mesh, with the empty bands raised by HSE06's shift. Tauc's line is fitted where α is 100,000 to 400,000 per cm. The index is at 1550 nm, from that spectrum alone. The index leaves out the defects' absorption, below the Tauc gap or under 0.25 eV in r²SCAN. A nearly gapless cell's index can be a fifth from the others'.", "check_against_measurements": {"summary": "Against measurements on chalcogenide films and glasses, this method's mean error, and its root-mean-square error in a change, were: density 3% low and 4% (32 cases, and 1 with no value); Young's modulus 14% low and 20% (32 cases); index 7% high and 11% (18 cases); dielectric constant κ 4% high and 24% (8 cases, and 2 with no value); Tauc gap 22% low and 29% (27 cases). Over amorphous materials of all sorts, they were 1% high and 2% for 50 bond lengths, and 1% high and 13% for 53 coordination numbers. Between like materials the Tauc gap did no better than predicting no change. There were too few cases to judge dielectric constant κ. No formation energy or thermal conductivity was compared.", "properties": {"density": {"bar": "met", "least_change_taken_as_resolved": "10%"}, "Young's modulus": {"bar": "missed, with an error in a change of 20%, against a bar of 13% and 44% for predicting no change", "least_change_taken_as_resolved": "22%"}, "refractive index": {"bar": "missed, with an error in a change of 11%, against a bar of 3.5% and 22% for predicting no change", "least_change_taken_as_resolved": "13%"}, "mean bond length": {"bar": "missed, with an error in a change of 2.7% among films, against a bar of 2% and 22% for predicting no change", "least_change_taken_as_resolved": "4%"}, "mean coordination number": {"bar": "missed, with an error in a change of 13% (15% among films), against a bar of 10% and 69% for predicting no change", "least_change_taken_as_resolved": "17%"}}, "failed": {"Tauc gap, between like materials": "an error in a change of 29%, against a bar of 9% and 24% for predicting no change"}}, "atoms_in_the_cell": {"Ge": 41, "S": 26, "Te": 33}, "density_g_per_cm3": 4.53, "youngs_modulus_gpa": 25.047, "mean_coordination": 2.86, "mean_bond_length_angstrom": 2.5, "formation_energy_ev_per_atom": -0.072, "static_dielectric_constant": 17.517, "refractive_index": 3.589, "tauc_gap_ev": 0.593, "bulk_modulus_gpa": 18.189, "shear_modulus_gpa": 9.857, "electronic_dielectric_constant": 10.669, "hse06_gap_between_levels_at_gamma_ev": 0.781, "failures": [], "structure_from_the_learned_potential": {"cubic_cell_side_angstrom": 14.297, "positions_angstrom": {"Ge": [[3.332, 11.612, 4.007], [0.026, 10.02, 2.891], [10.131, 1.13, 1.819], [13.777, 7.667, 7.654], [0.571, 14.224, 7.739], [1.329, 6.025, 2.195], [10.12, 5.927, 8.019], [0.748, 0.942, 0.533], [2.236, 1.767, 11.123], [4.767, 0.843, 1.475], [12.533, 8.143, 0.526], [0.597, 7.628, 0.497], [7.387, 13.869, 6.542], [5.642, 6.248, 10.488], [5.169, 6.508, 2.948], [12.098, 2.3, 7.945], [3.252, 6.928, 7.944], [12.394, 12.451, 0.693], [11.685, 4.3, 1.486], [8.706, 9.388, 6.87], [11.878, 9.181, 7.118], [8.597, 14.046, 10.676], [6.143, 3.119, 9.329], [3.61, 3.025, 9.397], [6.513, 11.108, 4.58], [9.759, 3.013, 4.827], [8.834, 3.772, 11.832], [6.414, 0.926, 12.962], [7.528, 12.317, 12.255], [8.647, 6.959, 13.946], [3.341, 14.027, 11.863], [3.583, 0.911, 6.496], [8.193, 1.67, 9.072], [1.867, 7.17, 4.41], [6.316, 8.368, 1.693], [11.953, 12.892, 6.415], [8.007, 4.331, 2.294], [10.45, 12.329, 8.483], [7.204, 9.329, 12.078], [7.238, 7.829, 8.23], [0.401, 8.88, 11.592]], "S": [[10.108, 4.871, 3.09], [4.096, 7.18, 4.8], [2.93, 2.93, 7.245], [9.009, 1.069, 7.041], [7.546, 4.987, 0.269], [6.72, 5.203, 3.921], [11.646, 10.736, 5.564], [5.171, 2.342, 14.025], [8.582, 1.396, 12.524], [6.46, 3.929, 11.408], [4.736, 11.542, 5.843], [5.444, 0.223, 11.048], [6.634, 13.309, 14.085], [8.765, 10.611, 13.051], [10.345, 7.69, 6.284], [10.752, 13.575, 10.387], [1.272, 7.015, 12.805], [7.447, 9.144, 4.926], [2.76, 13.625, 7.811], [13.848, 12.268, 7.621], [10.956, 2.568, 0.265], [9.649, 3.2, 9.7], [6.031, 11.038, 11.194], [5.802, 1.187, 6.569], [1.515, 9.542, 1.267], [7.887, 12.919, 4.581]], "Te": [[2.884, 5.384, 10.206], [8.406, 7.484, 10.6], [0.56, 5.77, 6.195], [4.967, 8.82, 8.993], [3.65, 5.266, 1.182], [14.149, 3.881, 2.548], [2.523, 0.234, 4.234], [11.555, 4.371, 6.356], [13.563, 3.705, 9.702], [13.29, 14.018, 13.18], [7.702, 1.778, 2.6], [2.874, 13.539, 0.096], [1.412, 8.826, 8.895], [11.34, 6.05, 13.781], [1.297, 9.685, 5.137], [14.279, 0.876, 10.154], [2.679, 10.058, 12.295], [13.849, 12.556, 2.872], [14.069, 1.739, 6.116], [12.41, 6.453, 9.534], [8.85, 8.302, 1.931], [11.166, 9.98, 9.462], [9.863, 12.971, 1.023], [2.411, 12.066, 10.48], [5.502, 7.945, 13.509], [12.44, 10.327, 13.413], [5.526, 10.85, 2.157], [6.265, 5.313, 7.766], [1.353, 3.028, 13.177], [12.211, 8.49, 3.046], [3.245, 2.624, 2.865], [11.627, 1.27, 3.901], [7.661, 12.15, 8.46]]}}, "structure_relaxed_by_dft": {"cubic_cell_side_angstrom": 14.327, "positions_angstrom": {"Ge": [[3.345, 11.563, 4.049], [0.007, 10.032, 2.909], [10.077, 1.163, 1.897], [13.819, 7.579, 7.683], [0.665, 14.289, 7.734], [1.255, 6.033, 2.205], [10.071, 5.859, 8.096], [0.766, 0.956, 0.461], [2.164, 1.726, 11.049], [4.706, 0.879, 1.436], [12.538, 8.163, 0.516], [0.574, 7.641, 0.491], [7.454, 13.892, 6.556], [5.674, 6.284, 10.45], [5.183, 6.533, 2.935], [12.131, 2.223, 7.984], [3.229, 6.973, 7.992], [12.359, 12.528, 0.764], [11.652, 4.333, 1.584], [8.747, 9.429, 6.807], [11.946, 9.146, 7.129], [8.571, 14.088, 10.679], [6.117, 3.071, 9.318], [3.573, 3.003, 9.282], [6.548, 11.132, 4.581], [9.681, 3.052, 4.966], [8.801, 3.844, 11.829], [6.406, 1.013, 12.967], [7.552, 12.377, 12.322], [8.669, 6.882, 13.936], [3.357, 14.042, 11.791], [3.698, 0.961, 6.421], [8.254, 1.718, 9.081], [1.864, 7.143, 4.413], [6.363, 8.372, 1.684], [12.049, 12.92, 6.364], [7.99, 4.313, 2.343], [10.523, 12.375, 8.522], [7.185, 9.375, 12.127], [7.264, 7.922, 8.26], [0.394, 8.927, 11.691]], "S": [[10.061, 4.934, 3.147], [4.1, 7.309, 4.738], [3.111, 3.047, 7.049], [9.132, 1.021, 7.074], [7.55, 4.939, 0.298], [6.667, 5.183, 3.954], [11.639, 10.734, 5.593], [5.102, 2.394, 14.023], [8.576, 1.489, 12.552], [6.439, 3.938, 11.373], [4.796, 11.567, 5.874], [5.472, 0.285, 11.042], [6.639, 13.432, 14.113], [8.708, 10.642, 13.201], [10.34, 7.676, 6.358], [10.734, 13.561, 10.483], [1.304, 7.014, 12.852], [7.449, 9.153, 4.893], [2.909, 13.871, 7.947], [14.059, 12.298, 7.418], [10.878, 2.632, 0.35], [9.712, 3.259, 9.719], [6.043, 11.096, 11.244], [5.923, 1.23, 6.468], [1.537, 9.532, 1.326], [7.986, 12.893, 4.615]], "Te": [[2.933, 5.378, 10.204], [8.494, 7.655, 10.592], [0.624, 5.7, 6.217], [4.981, 8.851, 9.109], [3.586, 5.221, 1.242], [14.106, 3.866, 2.576], [2.624, 0.131, 4.232], [11.567, 4.361, 6.407], [13.533, 3.657, 9.787], [13.223, 14.082, 13.25], [7.617, 1.763, 2.605], [2.854, 13.536, 14.311], [1.341, 8.798, 9.038], [11.425, 5.988, 13.822], [1.226, 9.615, 5.169], [14.236, 0.717, 10.143], [2.759, 10.039, 12.224], [13.889, 12.575, 2.91], [14.137, 1.781, 6.134], [12.417, 6.36, 9.563], [8.914, 8.325, 1.856], [11.342, 10.04, 9.478], [9.84, 13.017, 1.128], [2.654, 12.007, 10.345], [5.515, 7.915, 13.561], [12.524, 10.412, 13.515], [5.517, 10.861, 2.162], [6.212, 5.362, 7.821], [1.306, 3.018, 13.122], [12.273, 8.425, 3.073], [3.175, 2.636, 2.871], [11.591, 1.388, 3.975], [7.679, 12.198, 8.514]]}}, "run_times": ["melt and quench on a learned NEP in LAMMPS, and an anneal on PET-MAD-S 1.6, 6 runs (100 atoms): 751 to 1,426 s each on 4 vCPUs (AMD EPYC, Intel Xeon).", "r²SCAN+rVV10 relaxation in VASP, 6 runs (100 atoms): 514 to 2,196 s each on 16 vCPUs (AMD EPYC, Intel Xeon).", "r²SCAN response to a field in VASP, 4 runs (100 atoms): 2,437 to 5,167 s each on 16 vCPUs (AMD EPYC).", "r²SCAN+rVV10 force constants in VASP, with no result: 458 s on 16 vCPUs (AMD EPYC).", "r²SCAN+rVV10 elastic constants in VASP, 6 runs (100 atoms): 702 to 1,389 s each on 16 vCPUs (AMD EPYC, Intel Xeon).", "HSE06 levels in VASP, 4 runs (100 atoms): 188 to 269 s each on 16 vCPUs (AMD EPYC).", "r²SCAN optical spectrum in VASP, 4 runs (100 atoms): 478 to 780 s each on 16 vCPUs (AMD EPYC, Intel Xeon).", "r²SCAN+rVV10 force constants in VASP, 3 runs (100 atoms): 603 to 809 s each on 16 vCPUs (AMD EPYC)."]}